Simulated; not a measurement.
{"material": "HfCu2P2", "space_group": "P-3m1 (164)", "method": "Plane-wave PAW DFT in our DFT code, on a perfect, fully ordered crystal, which may really be disordered, or stable only at another pressure or temperature. The main method, r²SCAN, relaxed it at 0 K within its space group, and searched its primitive cell for a lower electronic or magnetic state. Its Fermi surface is in r²SCAN, PBEsol, LAK (the meta-GGA of Lebeda, Aschebrock and Kümmel), HSE06 and r²SCAN with spin–orbit coupling, all from that structure and any moments, with no further search. Spin–orbit coupling is left out unless it's named. The interpolated bands were cut into sheets at a row of energies, for a thermal mean at 295 K, and Chambers's formula was summed over the electrons' semiclassical orbits on them, without magnetic breakdown. Except in any section on phonons, the scattering isn't calculated. Every state is assumed to have either the same mean free path λ or the same relaxation time, whose size then cancels from the weak-field Hall coefficient.", "definitions": "The Hall tensor R is that of E = (R B) × J, and is negative for electrons. Its mean is a third of its trace. The Hall density is 1/|eR|, from that mean, and counts the carriers only for a single round pocket. ρλ is the resistivity times an equal path, and its mean is that of the mean conductivity. The Hall mobility is the size of the mean R over the mean resistivity, so in an anisotropic metal it mixes directions. It's left out where the anisotropy is extreme, or puts it above the mobility for every choice of axes. The ballistic conductance is per area of the named plane. x lies along a, y in the plane of a and b, and z at right angles to both.", "tests": "Our tests, as shares of a Hall tensor's largest component (or of 0.5e-10 m³/C, if that is more), for assumed scattering: in the main method, finer meshes and sheets moved about 4,000 metals' tensors at 0 K by a median 0.3%, about one in 100 by over 10%, and the worst by 56%. Our own sum over the triangles stands in for the orbits where the usual sheets failed, where ρλ differs over tenfold between directions, or where the tensors at 0 and 295 K lie very far apart. In PBEsol, VASP with BoltzTraP2 repeated 131 cells of up to 8 atoms within a median 2.5% for equal paths and 5% for equal times, though a tenth were over about 20% off, and the worst 73%. The finer settings moved the mean transverse magnetoresistance at 100 T nm by a median 0.3% of itself and up to 20%, where it's over 0.001%. HSE06's k-mesh is twice as coarse as the others', and neither it nor the phonons' meshes were tested.", "lab_check": "Our Hall coefficients missed their lab check, which was fixed beforehand for equal paths. In 15 nonmagnetic compounds at room temperature, two of them silicides and none an aluminide, the main method's differed from the measured ones by a median 59%, with one sign wrong, and 5 of 14 elements' signs were wrong too. For equal times the compounds' differed by 57%, with no sign wrong. With the phonons' own scattering they differed by 39%, with no sign wrong, in the 14 that gave a value. Most of the measurements are of films or were read off figures, and three doubtful ones were left out. Other studies of three of our worst misses, which we looked for only afterwards, differ from those used by up to tenfold and lie nearer to ours, so these figures may overstate our errors up to twofold.", "doubts": ["Some of these results are doubtful; see the notes after them."], "with_the_phonons'_scattering": {"method": "The linearised Boltzmann equation was solved at 295 K, at each functional's own 0 K lattice and without spin–orbit coupling, with harmonic phonons and their couplings from density-functional perturbation theory. It leaves out thermal expansion, anharmonicity, defects and all other scattering. The mean free path is ρλ over the resistivity, averaged over three axes.", "by_method": {"r²SCAN": {"Hall_coefficient_1e-10_m3_C": {"field along a": -3.1, "field along c": 24.9, "mean": 6.24}, "resistivity_uohm_cm": {"along a": 29.2, "along c": 18.8, "mean": 24.7}, "mean_free_path_nm": 18.8, "Hall_mobility_cm2_V_s": 25.0, "cell_lengths_A": [3.781, 3.781, 6.133]}}, "the_resistivity's_lab_check": "This method missed its lab check. At room temperature the main method differed from the measured phonon-limited resistivities of 10 compounds by a factor of 1.6 on average (7 too low). Studies of one compound can differ by 70%. It differed from 16 less certain values, most of which include defects' resistance, by a factor of 1.9 on average (15 too low)."}, "Hall_coefficient_at_295_K_for_assumed_scattering_1e-10_m3_C": {"r²SCAN": {"equal_mean_free_paths": {"field along a": -9.16, "field along c": 11.8, "mean": -2.16}, "equal_relaxation_times": {"field along a": -3.91, "field along c": 25.2, "mean": 5.8}}, "PBEsol": {"equal_mean_free_paths": {"field along a": -8.02, "field along c": 13.4, "mean": -0.864}, "equal_relaxation_times": {"field along a": -4.09, "field along c": 18.3, "mean": 3.35}}, "LAK": {"equal_mean_free_paths": {"field along a": -10.5, "field along c": 11.4, "mean": -3.16}, "equal_relaxation_times": {"field along a": -4.57, "field along c": 30.3, "mean": 7.05}}, "HSE06": {"equal_mean_free_paths": {"field along a": -11.7, "field along c": 11.6, "mean": -3.93}, "equal_relaxation_times": {"field along a": -4.81, "field along c": 36.0, "mean": 8.78}}, "r²SCAN with spin–orbit coupling": {"equal_mean_free_paths": {"field along a": -10.5, "field along c": 10.7, "mean": -3.41}, "equal_relaxation_times": {"field along a": -6.55, "field along c": 21.7, "mean": 2.88}}}, "its_mean_for_equal_paths": {"sign": "All 5 methods with a value have it negative, though they share that assumption.", "range_across_methods_1e-10_m3_C": 3.07, "as_percent_of_their_mean_size": 110.0, "equal_times_give_the_opposite_sign_in": ["r²SCAN", "PBEsol", "LAK", "HSE06", "r²SCAN with spin–orbit coupling"]}, "by_band_in_r²SCAN_for_equal_paths": {"about": "The bands near the Fermi level, upwards in energy, but for those with next to no part. Two that a screw axis sticks together on a face of the zone count as one.", "bands": [{"percent_of_the_conductivity": 2.7, "part_of_the_mean_Hall_coefficient_1e-10_m3_C": 2.35}, {"percent_of_the_conductivity": 8.7, "part_of_the_mean_Hall_coefficient_1e-10_m3_C": 7.2}, {"percent_of_the_conductivity": 36.8, "part_of_the_mean_Hall_coefficient_1e-10_m3_C": 11.3}, {"percent_of_the_conductivity": 51.8, "part_of_the_mean_Hall_coefficient_1e-10_m3_C": -23.1}]}, "magnetoresistance": {"about": "The rise of the resistivity in a field, in % and to no finer than 0.001, for equal paths. It depends only on the field times the path. A mean is over fields and currents along x, y and z. These values have no lab check.", "transverse_mean": {"r²SCAN": {"100 T nm": 2.6, "1000 T nm": 94.0}, "PBEsol": {"100 T nm": 2.4, "1000 T nm": 81.0}, "LAK": {"100 T nm": 2.7, "1000 T nm": 100.0}, "HSE06": {"100 T nm": 2.9, "1000 T nm": 110.0}, "r²SCAN with spin–orbit coupling": {"100 T nm": 2.4, "1000 T nm": 91.0}}, "longitudinal_mean": {"r²SCAN": {"100 T nm": 1.1, "1000 T nm": 28.0}, "PBEsol": {"100 T nm": 1.0, "1000 T nm": 28.0}, "LAK": {"100 T nm": 1.1, "1000 T nm": 28.0}, "HSE06": {"100 T nm": 1.1, "1000 T nm": 29.0}, "r²SCAN with spin–orbit coupling": {"100 T nm": 0.89, "1000 T nm": 27.0}}, "in_r²SCAN_at_100_T_nm": {"field along x": {"current along x": 1.2, "current along y": 2.8, "current along z": 2.5}, "field along y": {"current along x": 2.8, "current along y": 1.2, "current along z": 2.5}, "field along z": {"current along x": 2.5, "current along y": 2.5, "current along z": 0.77}}}, "Fermi_surface": {"r²SCAN": {"rho_lambda_1e-16_ohm_m2": {"along a": 54.0, "along c": 36.8, "mean": 46.7}, "mean_speed_1e5_m_s": 6.39, "ballistic_conductance_1e15_S_m2": {"(0001)": 0.186, "(10-10)": 0.147, "(11-20)": 0.143, "(10-11)": 0.154}}, "PBEsol": {"rho_lambda_1e-16_ohm_m2": {"along a": 43.3, "along c": 30.9, "mean": 38.2}, "mean_speed_1e5_m_s": 6.36, "ballistic_conductance_1e15_S_m2": {"(0001)": 0.225, "(10-10)": 0.183, "(11-20)": 0.178, "(10-11)": 0.187}}, "LAK": {"rho_lambda_1e-16_ohm_m2": {"along a": 60.6, "along c": 41.0, "mean": 52.2}, "mean_speed_1e5_m_s": 6.15, "ballistic_conductance_1e15_S_m2": {"(0001)": 0.167, "(10-10)": 0.131, "(11-20)": 0.127, "(10-11)": 0.138}}, "HSE06": {"rho_lambda_1e-16_ohm_m2": {"along a": 66.9, "along c": 44.8, "mean": 57.4}, "mean_speed_1e5_m_s": 7.03, "ballistic_conductance_1e15_S_m2": {"(0001)": 0.152, "(10-10)": 0.118, "(11-20)": 0.115, "(10-11)": 0.125}}, "r²SCAN with spin–orbit coupling": {"rho_lambda_1e-16_ohm_m2": {"along a": 54.9, "along c": 37.7, "mean": 47.6}, "mean_speed_1e5_m_s": 6.26, "ballistic_conductance_1e15_S_m2": {"(0001)": 0.182, "(10-10)": 0.145, "(11-20)": 0.141, "(10-11)": 0.151}}}, "at_0_K": {"Hall_coefficient_1e-10_m3_C": {"r²SCAN": {"equal_mean_free_paths": {"field along a": -9.27, "field along c": 11.6, "mean": -2.33}, "equal_relaxation_times": {"field along a": -4.04, "field along c": 25.4, "mean": 5.76}}, "LAK": {"equal_mean_free_paths": {"field along a": -10.6, "field along c": 11.3, "mean": -3.33}, "equal_relaxation_times": {"field along a": -4.76, "field along c": 30.5, "mean": 6.99}}, "HSE06": {"equal_mean_free_paths": {"field along a": -11.9, "field along c": 11.5, "mean": -4.08}, "equal_relaxation_times": {"field along a": -5.0, "field along c": 36.1, "mean": 8.71}}, "r²SCAN with spin–orbit coupling": {"equal_mean_free_paths": {"field along a": -10.6, "field along c": 10.4, "mean": -3.6}, "equal_relaxation_times": {"field along a": -6.71, "field along c": 21.8, "mean": 2.8}}}, "largest_change_of_a_component_with_finer_meshes_and_sheets_in_r²SCAN": {"equal_mean_free_paths": {"1e-10_m3_C": 0.013, "percent_of_the_largest_component": 0.1}, "equal_relaxation_times": {"1e-10_m3_C": 0.034, "percent_of_the_largest_component": 0.1}}}, "copper_calculated_likewise": {"Hall_coefficient_at_295_K_1e-10_m3_C": {"with_the_phonons'_scattering": {"r²SCAN": -0.399, "PBEsol": -0.389, "RPBE": -0.477}, "equal_mean_free_paths": {"r²SCAN": -0.357, "PBEsol": -0.358, "LAK": -0.35, "HSE06": -0.375}, "equal_relaxation_times": {"r²SCAN": -0.452, "PBEsol": -0.453, "LAK": -0.444, "HSE06": -0.472}}, "transverse_magnetoresistance_at_100_T_nm_percent": {"r²SCAN": 0.027, "PBEsol": 0.027, "LAK": 0.027, "HSE06": 0.028}}, "structure_in_r²SCAN": {"conventional_cell": {"lengths_A": [3.781, 3.781, 6.1333], "angles_deg": [90.0, 90.0, 120.0]}, "primitive_vectors_A": [[3.781, 0.0, 0.0], [-1.8905, 3.2745, 0.0], [0.0, 0.0, 6.1333]], "fractional_sites": [["Hf", 0.0, 0.0, 0.0], ["Cu", 0.3333, 0.6667, 0.3646], ["Cu", 0.6667, 0.3333, 0.6354], ["P", 0.3333, 0.6667, 0.7526], ["P", 0.6667, 0.3333, 0.2474]]}, "notes_on_the_results": {"doubts": ["The mean Hall coefficient's sign depends on the scattering: r²SCAN's for equal paths is the opposite of that for equal times and the phonons' own scattering in r²SCAN, and so may be wrong.", "In r²SCAN its bands' parts of the mean Hall coefficient for equal paths nearly cancel, so unequal scattering could change even its sign."]}, "run_times": ["r²SCAN relaxation of the crystal, with a search for lower electronic states, in our DFT code (5 atoms): 43 s on 32 vCPUs (AMD EPYC).", "r²SCAN Fermi sheets at 295 K, with their orbits in a magnetic field, in our DFT code (5 atoms): 147 s on 16 vCPUs (AMD EPYC).", "r²SCAN Fermi sheets at 0 K, with their orbits in a magnetic field, in our DFT code, 2 runs (5 atoms): 19 to 70 s each on 16 vCPUs (AMD EPYC, Intel Xeon).", "PBEsol Fermi sheets at 295 K, with their orbits in a magnetic field, in our DFT code (5 atoms): 68 s on 16 vCPUs (Intel Xeon).", "LAK Fermi sheets at 295 K, with their orbits in a magnetic field, in our DFT code (5 atoms): 69 s on 16 vCPUs (Intel Xeon).", "LAK Fermi sheets at 0 K, with their orbits in a magnetic field, in our DFT code (5 atoms): 15 s on 16 vCPUs (AMD EPYC).", "HSE06 Fermi sheets at 295 K, with their orbits in a magnetic field, in our DFT code (5 atoms): 190 s on 16 vCPUs (Intel Xeon).", "HSE06 Fermi sheets at 0 K, with their orbits in a magnetic field, in our DFT code (5 atoms): 33 s on 16 vCPUs (AMD EPYC).", "r²SCAN with spin–orbit coupling Fermi sheets at 295 K, with their orbits in a magnetic field, in our DFT code (5 atoms): 63 s on 16 vCPUs (AMD EPYC).", "r²SCAN with spin–orbit coupling Fermi sheets at 0 K, with their orbits in a magnetic field, in our DFT code (5 atoms): 41 s on 16 vCPUs (Intel Xeon).", "r²SCAN phonons and their Hall coefficient, in our DFT code (5 atoms): 1,461 s on 32 vCPUs (AMD EPYC)."]}